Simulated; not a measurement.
{"material": "amorphous SiO₂/largely crystalline HfO₂ with an oxide layer of 50% Al and 50% Dy, at 3.6×10¹⁴ cations/cm²", "family": "thinner and thicker dipole layers between amorphous silica and largely crystalline hafnia", "design": {"dopant": "Al", "codopant": "Dy", "share": 50, "cations": 4}, "added_cations_1e14_per_cm2": {"Al": 1.81, "Dy": 1.81}, "method": "Learned potentials made this structure. NEP89 quenched the two films, and PET-MAD relaxed them, and then, with every mass set to 25 u, melted the middle of the stack at 5000 K, held it at 3200 K for 4.5 ps, cooled it to 1400 K in 9 ps and then to 100 K, and relaxed it. r²SCAN in our DFT code at 500 eV (PAW, Γ point, dipole correction) then relaxed it for up to 12 steps, towards 0.12 eV/Å. Atoms tagged 0 stayed where the potentials put them, and those tagged 2 moved as one body. The undoped stacks' and crystalline oxides' values were calculated beforehand in our DFT code, with the same PAW files. A threshold shift is the vacuum step of a blank, which is the same stack with a layer of HfO₂, less this stack's. The learned potential is poor for open 4f shells, so it melted Y in place of Dy, and only the DFT relaxation tells the two apart. There Dy is trivalent, with its 4f electrons held in the core, so their levels are left out of the gap. The blank's layer has as many cations as this one. What HSE06 adds to the blank is taken from a blank with eight. No cell was tested for whether bonds still join the silica to the hafnia.", "check_against_measurements": "At this dose the method failed its check. With La, Al and Y, mean shifts from the blank were 0.165 V off, where predicting no shift gives 0.166, though the three came out in the measured order. From the stack with no layer, which wasn't the check's zero, they were 0.05 V off. The measured values were interpolated or scaled from other doses, and the other elements and quantities are unchecked at this one. Measured with Al alone, in other stacks: +40 mV for each 10¹⁴/cm² (Suarez-Segovia et al., IEEE Electron Device Letters), and +0.12 V for 0.56 nm of its oxide (Zheng et al., IEEE Transactions on Electron Devices, 2022). Measured with Dy alone, in other stacks: about −0.25 V from a 1 nm cap, of which an unknown share reached the interface (Van Elshocht et al., Journal of Vacuum Science and Technology B 27, 209, 2009).", "limits": "There is no silicon channel, gate metal or fixed charge, and the layer was put at the interface by hand. The potentials have no explicit long-range electrostatics. PET-MAD's energies favour large dipoles more than r²SCAN's do, so it probably exaggerates differences between layers. The slab's free faces can set its gap. The melt's height is fixed by an assumed volume for each oxide, which the added thickness mostly repeats.", "note": "This is one small glass. Its step scatters from glass to glass by 0.6 to 1.2 V, depending on the layer, so only the mean of many is a prediction. A state's shares are as our DFT code divides it among the atoms, and another division would give other shares.", "caution": "Some of these results are doubtful; see the notes after them.", "zero_of_the_shifts": "The blank only adds HfO₂ to HfO₂, which should shift nothing, yet its vacuum step lies 0.21 ± 0.05 V from that of the stack with no layer, for an unknown cause. So the zero of these shifts is unsure by about that much, and those from the blank were mostly more negative than the measured ones. This layer's mean shift is negative from the blank and positive from the stack with no layer, so the calculation doesn't show which way it moves a threshold.", "threshold_shift_of_all_cells_V": {"mean": -0.112, "standard_error": 0.088, "cells": 124, "mean_from_the_stack_with_no_layer": 0.103}, "r2SCAN": {"vacuum_step_hafnia_less_silica_eV": -0.317, "slab_gap_eV": 3.958, "highest_filled_state_shares": {"O": 0.95, "Si": 0.01, "Hf": 0.04, "Al": 0.0, "Dy": 0.0}, "lowest_empty_state_shares": {"O": 0.38, "Si": 0.0, "Hf": 0.61, "Al": 0.0, "Dy": 0.0}, "threshold_shift_V": -0.606, "largest_force_left_eV_per_angstrom": 0.293, "dopants": {"Al": {"effective_coordination_number": 4.03, "oxygen_bond_angstrom": 1.791, "share_of_its_oxygens_on_Si": 0.75, "share_of_its_oxygens_on_Hf": 0.5}, "Dy": {"effective_coordination_number": 6.38, "oxygen_bond_angstrom": 2.347, "share_of_its_oxygens_on_Si": 0.57, "share_of_its_oxygens_on_Hf": 0.79}}, "Si_O_Si_bridges": 39, "oxygens_on_one_Si": 19, "O_O_bonds": 0}, "structure_from_the_learned_potentials": {"cell_angstrom": [10.5, 10.5, 28.0], "elements": "O O Si Si Si O O O Si O O Si O O Si O Si O Si Si O O O O O Si O Si O O O O Si O Si Si O O Si O O O O Si O O O O O O Si O O Si O O O O O O Si O Si O Si Si O O O Si Si O O O O O O O Hf O O Hf O Hf O Hf Hf O Hf O Hf Hf O O Hf O O O Hf O O O O O O Hf O O Hf O O Hf O O Hf O Hf O Hf O Hf Hf Hf O Hf O Hf O O O Hf O O O O O O O O O Hf O O Hf O Al O Al O O O O Dy Dy", "tags": "1110001110011001101110100001111000000010001001111010111100111110101110002211112111212211122112112221222112211121111121111221221112121211221111121111111111", "positions_angstrom": [[7.844, 6.757, 12.054], [9.606, 0.628, 11.042], [1.551, 6.624, 11.421], [5.177, 0.056, 7.079], [10.236, 8.836, 7.464], [8.065, 0.122, 8.778], [9.811, 0.785, 13.545], [4.053, 9.384, 10.806], [6.087, 0.663, 12.846], [1.141, 4.42, 7.858], [4.697, 5.555, 5.898], [3.386, 5.039, 13.479], [4.947, 4.549, 13.384], [2.021, 5.082, 5.493], [1.091, 3.98, 6.292], [3.27, 4.803, 9.523], [8.525, 7.996, 17.551], [6.965, 6.523, 7.041], [9.15, 10.095, 9.877], [4.633, 3.949, 9.483], [1.294, 6.274, 9.83], [5.476, 10.496, 8.642], [8.15, 6.824, 9.459], [4.266, 1.364, 6.68], [8.49, 2.088, 7.049], [3.159, 6.142, 6.024], [2.283, 10.496, 5.708], [5.457, 9.861, 10.165], [3.144, 5.858, 14.848], [1.26, 2.678, 10.453], [5.678, 4.024, 10.667], [9.384, 10.019, 6.669], [2.674, 8.983, 6.222], [4.204, 9.258, 6.799], [2.622, 1.268, 6.692], [8.585, 3.684, 6.705], [8.774, 4.814, 7.886], [2.877, 6.382, 7.611], [2.382, 1.736, 9.703], [6.706, 0.15, 6.472], [2.934, 7.616, 5.34], [1.292, 8.655, 7.053], [2.806, 5.865, 12.174], [8.154, 0.487, 7.2], [1.854, 2.555, 6.113], [6.274, 8.431, 10.271], [3.874, 2.424, 9.552], [7.291, 10.21, 13.351], [6.42, 2.218, 13.235], [9.471, 7.399, 7.272], [3.206, 0.013, 14.221], [7.084, 4.106, 6.114], [9.081, 3.413, 11.86], [1.966, 2.861, 14.98], [6.035, 0.474, 11.209], [4.181, 3.626, 15.715], [10.009, 3.853, 5.859], [5.543, 4.683, 8.262], [9.81, 7.007, 17.264], [8.575, 9.018, 11.026], [7.625, 7.67, 10.716], [9.756, 8.631, 13.49], [2.58, 9.647, 11.409], [2.164, 1.002, 8.252], [9.947, 1.246, 15.131], [2.068, 5.464, 8.674], [1.954, 3.4, 16.56], [2.051, 0.375, 10.541], [5.228, 9.257, 15.729], [8.352, 6.4, 7.904], [6.032, 5.204, 6.788], [10.206, 9.215, 9.045], [9.385, 3.376, 21.016], [1.879, 10.237, 20.397], [10.005, 1.903, 18.737], [7.326, 0.874, 18.245], [9.707, 3.97, 16.948], [8.438, 9.084, 16.343], [3.322, 8.637, 20.845], [7.044, 3.835, 16.596], [0.496, 8.926, 18.129], [5.953, 7.336, 18.695], [9.964, 8.72, 22.66], [5.836, 3.718, 19.754], [1.91, 1.642, 22.322], [3.091, 1.6, 20.659], [6.68, 10.307, 16.471], [5.022, 5.78, 19.8], [5.97, 3.325, 14.927], [4.139, 3.419, 20.811], [8.697, 1.457, 20.811], [0.999, 0.271, 18.362], [5.601, 9.374, 18.094], [6.821, 4.793, 21.556], [5.959, 0.128, 19.797], [2.324, 10.315, 12.88], [9.776, 7.07, 20.774], [7.223, 7.783, 22.587], [5.947, 6.657, 21.635], [2.182, 2.04, 18.774], [9.89, 10.212, 20.52], [1.515, 3.592, 20.522], [1.991, 8.688, 22.475], [6.764, 2.074, 20.558], [2.344, 3.707, 13.645], [0.636, 6.963, 22.235], [1.733, 6.852, 20.537], [4.744, 1.591, 19.042], [3.65, 8.729, 16.895], [2.289, 5.215, 18.539], [1.902, 5.067, 22.545], [3.877, 2.11, 17.268], [7.753, 4.042, 19.073], [4.69, 0.244, 13.58], [8.251, 2.613, 17.646], [4.678, 6.825, 17.188], [8.73, 5.28, 20.776], [7.396, 6.784, 17.244], [0.764, 3.691, 18.468], [4.555, 3.884, 18.072], [1.043, 6.994, 18.58], [3.034, 5.213, 20.836], [0.522, 3.425, 22.216], [9.535, 6.415, 14.762], [8.392, 8.58, 21.182], [9.906, 1.46, 22.503], [10.495, 2.245, 11.969], [10.313, 5.267, 19.21], [0.287, 0.29, 16.154], [7.39, 10.373, 21.179], [3.458, 5.312, 16.774], [9.926, 5.251, 22.556], [0.382, 2.551, 14.654], [5.407, 8.428, 20.398], [7.383, 6.792, 20.162], [5.591, 1.531, 16.162], [3.952, 6.803, 21.897], [4.318, 0.061, 21.083], [2.812, 1.433, 15.022], [8.494, 1.529, 15.8], [8.463, 5.339, 16.061], [8.068, 8.679, 18.925], [2.873, 0.06, 17.499], [0.698, 10.31, 22.109], [7.469, 4.688, 14.361], [9.407, 6.942, 13.097], [0.187, 6.282, 12.168], [8.917, 9.959, 12.746], [3.078, 8.177, 18.925], [2.006, 7.182, 16.761], [2.651, 9.278, 15.136], [1.806, 8.246, 11.409], [0.317, 8.414, 15.605], [7.077, 4.343, 12.165]]}, "structure_after_r2SCAN": {"cell_angstrom": [10.5, 10.5, 28.0], "elements": "O O Si Si Si O O O Si O O Si O O Si O Si O Si Si O O O O O Si O Si O O O O Si O Si Si O O Si O O O O Si O O O O O O Si O O Si O O O O O O Si O Si O Si Si O O O Si Si O O O O O O O Hf O O Hf O Hf O Hf Hf O Hf O Hf Hf O O Hf O O O Hf O O O O O O Hf O O Hf O O Hf O O Hf O Hf O Hf O Hf Hf Hf O Hf O Hf O O O Hf O O O O O O O O O Hf O O Hf O Al O Al O O O O Dy Dy", "tags": "1110001110011001101110100001111000000010001001111010111100111110101110002211112111212211122112112221222112211121111121111221221112121211221111121111111111", "positions_angstrom": [[7.875, 6.793, 12.004], [9.603, 0.64, 11.053], [1.583, 6.724, 11.318], [5.177, 0.056, 7.079], [10.236, 8.836, 7.464], [8.065, 0.122, 8.778], [9.916, 0.856, 13.484], [4.034, 9.538, 10.789], [6.13, 0.798, 12.726], [1.141, 4.42, 7.858], [4.697, 5.555, 5.898], [3.514, 5.181, 13.177], [5.095, 4.758, 13.181], [2.021, 5.082, 5.493], [1.091, 3.98, 6.292], [3.264, 4.772, 9.497], [8.603, 8.234, 17.252], [6.965, 6.523, 7.041], [9.16, 10.118, 9.874], [4.638, 3.93, 9.47], [1.275, 6.339, 9.753], [5.476, 10.496, 8.642], [8.126, 6.838, 9.443], [4.266, 1.364, 6.68], [8.49, 2.088, 7.049], [3.159, 6.142, 6.024], [2.283, 10.496, 5.708], [5.468, 9.871, 10.151], [3.188, 5.999, 14.518], [1.292, 2.766, 10.378], [5.705, 3.983, 10.625], [9.384, 10.019, 6.669], [2.674, 8.983, 6.222], [4.204, 9.258, 6.799], [2.622, 1.268, 6.692], [8.585, 3.684, 6.705], [8.774, 4.814, 7.886], [2.877, 6.382, 7.611], [2.373, 1.776, 9.672], [6.706, 0.15, 6.472], [2.934, 7.616, 5.34], [1.292, 8.655, 7.053], [2.943, 6.032, 11.901], [8.154, 0.487, 7.2], [1.854, 2.555, 6.113], [6.202, 8.396, 10.262], [3.89, 2.404, 9.534], [7.323, 10.404, 13.432], [6.479, 2.358, 13.041], [9.471, 7.399, 7.272], [3.231, 0.146, 14.044], [7.084, 4.106, 6.114], [9.172, 3.447, 11.809], [2.253, 3.094, 14.704], [6.197, 0.451, 11.132], [4.045, 3.644, 15.299], [10.009, 3.853, 5.859], [5.543, 4.683, 8.262], [9.865, 7.208, 17.091], [8.502, 9.068, 10.986], [7.598, 7.707, 10.684], [9.779, 8.706, 13.321], [2.534, 9.75, 11.332], [2.164, 1.002, 8.252], [10.115, 1.529, 14.967], [2.068, 5.464, 8.674], [1.94, 3.678, 16.245], [1.921, 0.415, 10.452], [5.213, 9.375, 15.293], [8.352, 6.4, 7.904], [6.032, 5.204, 6.788], [10.206, 9.215, 9.045], [9.605, 3.596, 20.643], [2.099, 10.456, 20.024], [10.066, 2.066, 18.518], [7.385, 0.851, 17.61], [9.759, 4.06, 16.719], [8.598, 9.25, 15.981], [3.542, 8.856, 20.473], [7.013, 3.898, 16.433], [0.772, 9.067, 17.734], [5.997, 7.512, 18.315], [10.184, 8.94, 22.288], [5.979, 4.005, 19.23], [2.13, 1.861, 21.949], [3.311, 1.82, 20.286], [6.772, 10.41, 15.877], [5.174, 5.958, 19.427], [5.994, 3.464, 14.711], [4.359, 3.638, 20.439], [8.916, 1.677, 20.438], [1.115, 0.423, 18.081], [5.722, 9.471, 17.633], [7.04, 5.012, 21.184], [6.202, 0.225, 19.284], [2.279, 10.504, 12.751], [9.996, 7.29, 20.402], [7.442, 8.003, 22.214], [6.167, 6.876, 21.263], [2.299, 2.202, 18.411], [10.11, 10.431, 20.148], [1.735, 3.812, 20.15], [2.211, 8.908, 22.103], [7.232, 2.321, 19.524], [2.527, 3.815, 13.255], [0.856, 7.182, 21.863], [1.953, 7.072, 20.164], [4.916, 1.72, 18.671], [3.734, 8.833, 16.562], [2.426, 5.39, 18.247], [2.122, 5.287, 22.172], [3.944, 2.145, 16.942], [7.883, 4.557, 18.65], [4.669, 0.429, 13.31], [8.28, 2.697, 17.474], [4.777, 6.918, 16.789], [8.95, 5.5, 20.404], [7.449, 7.066, 16.903], [0.878, 3.837, 18.128], [4.617, 4.031, 17.652], [1.142, 7.109, 18.285], [3.253, 5.432, 20.464], [0.742, 3.644, 21.844], [9.587, 6.508, 14.66], [8.612, 8.799, 20.809], [10.126, 1.679, 22.131], [10.609, 2.315, 11.961], [10.492, 5.437, 18.879], [0.428, 0.67, 16.069], [7.609, 10.593, 20.807], [3.478, 5.458, 16.444], [10.146, 5.47, 22.184], [0.621, 2.701, 14.287], [5.626, 8.648, 20.026], [7.569, 7.049, 19.782], [5.624, 1.638, 15.749], [4.172, 7.023, 21.524], [4.538, 0.28, 20.711], [2.876, 1.547, 14.86], [8.643, 1.859, 15.538], [8.49, 5.435, 15.949], [8.238, 9.004, 18.605], [3.05, 0.185, 17.218], [0.918, 10.529, 21.737], [7.55, 4.778, 14.222], [9.448, 7.005, 12.998], [0.273, 6.337, 12.132], [8.961, 10.094, 12.684], [3.4, 8.299, 18.579], [2.085, 7.233, 16.452], [2.619, 9.394, 14.904], [1.784, 8.344, 11.337], [0.395, 8.496, 15.369], [7.2, 4.437, 12.024]]}, "notes_on_the_results": {"known_limit": "Where our DFT code holds a lanthanide's 4f shell in the core, it uses pslibrary's PAW files with an added f projector. That projector was set by agreement with VASP, so a repeat in VASP isn't wholly independent. "}, "run_times": ["melt and quench of 2 cells with the learned potential PET-MAD, 64 runs (154 atoms): 1,965 to 4,939 s each on 4 vCPUs (AMD EPYC, Intel Xeon).", "r²SCAN relaxation in our DFT code, 126 runs (154 atoms): 100 to 594 s each on 16 vCPUs (AMD EPYC, Intel Xeon).", "HSE06 single point in our DFT code, 4 runs (154 atoms): 413 to 609 s each on 16 vCPUs (AMD EPYC)."]}